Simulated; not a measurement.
{"formula": "MgPd3Au12", "space_group": "P4/mmm", "property": "electric field gradients and quadrupole couplings", "method": {"name": "r²SCAN", "program": "dft", "known_error": "These runs use's own PAW data, which differ from the ground state's."}, "notes": ["The gradients are for atoms at rest. Vzz is the tensor's principal value of largest size. A coupling is the size of eQVzz/h, for the isotope's tabulated quadrupole moment Q (Stone, IAEA, INDC(NDS)-0833, 2021). A site's number counts its element's sites in the structure's order.", "Spin–orbit coupling is left out, which can move the gradients at and beside Au. In our tests it moved some heavy elements' by next to nothing, and Bi's in Bi₂Se₃ by over half."], "caution": "Some of these results are doubtful; see the notes after them.", "values": {"sites": {"Mg": {"Vzz_1e21_V_per_m2": -0.14, "asymmetry": 0.0, "isotope": "25Mg", "quadrupole_coupling_size_MHz": 0.693, "highest_NQR_line_MHz": 0.208}, "Pd1": {"Vzz_1e21_V_per_m2": null}, "Pd2": {"Vzz_1e21_V_per_m2": null}, "Au1": {"Vzz_1e21_V_per_m2": -10.3, "asymmetry": 0.0, "Vzz_axis": "along c", "isotope": "197Au", "quadrupole_coupling_size_MHz": 137, "highest_NQR_line_MHz": 68.4}, "Au2": {"Vzz_1e21_V_per_m2": 3.11, "asymmetry": 0.0, "Vzz_axis": "along c", "isotope": "197Au", "quadrupole_coupling_size_MHz": 41.2, "highest_NQR_line_MHz": 20.6}, "Au3": {"Vzz_1e21_V_per_m2": 3.82, "asymmetry": 0.0, "Vzz_axis": "along c", "isotope": "197Au", "quadrupole_coupling_size_MHz": 50.5, "highest_NQR_line_MHz": 25.3}, "Au4": {"Vzz_1e21_V_per_m2": -3.09, "asymmetry": 0.13, "Vzz_axis": "at right angles to c", "isotope": "197Au", "quadrupole_coupling_size_MHz": 40.9, "highest_NQR_line_MHz": 20.5}, "Au5": {"Vzz_1e21_V_per_m2": 3.11, "asymmetry": 0.01, "Vzz_axis": "at right angles to c", "isotope": "197Au", "quadrupole_coupling_size_MHz": 41.2, "highest_NQR_line_MHz": 20.6}}}, "structure": {"cell": {"a": 4.085, "c": 16.238}, "sites": [["Mg", "1a", 0, 0, 0], ["Pd", "1b", 0, 0, 0.5], ["Pd", "2g", 0, 0, 0.2514], ["Au", "1c", 0.5, 0.5, 0], ["Au", "1d", 0.5, 0.5, 0.5], ["Au", "2h", 0.5, 0.5, 0.2511], ["Au", "4i", 0, 0.5, 0.1259], ["Au", "4i", 0, 0.5, 0.3757]], "relaxed_in": "r²SCAN", "starting_structure": "a calculated one from the Alexandria database"}, "ground_state": {"method": "r²SCAN", "program": "dft", "energy_above_hull_meV_per_atom": 16, "magnetic_order": "none"}, "notes_on_the_results": {"notes": ["In 10²¹ V/m², Vzz comes out as −0.29 (asymmetry 0.00) at Pd1 and +0.23 (asymmetry 0.00) at Pd2. That isn't given as a value, since it changes much with the k-points.", "At Au1, a coarser mesh of k-points changes the gradient by 7%.", "At Au2, a coarser mesh of k-points changes the gradient by 8%.", "At Au3, a coarser mesh of k-points changes the gradient by 6%.", "By Löwdin's projections in the DFT code, Au1's d orbitals hold 9.79 electrons, and dxy + dx²−y² − (dxz + dyz)/2 − dz² is +0.01, with z along the axis of Vzz; Au2's d orbitals hold 9.76 electrons, and dxy + dx²−y² − (dxz + dyz)/2 − dz² is +0.01, with z along the axis of Vzz; Au3's d orbitals hold 9.76 electrons, and dxy + dx²−y² − (dxz + dyz)/2 − dz² is +0.01, with z along the axis of Vzz. These counts move charge from anions to cations, so they compare only between sites with like neighbours, and to about 0.03 electron. A positive imbalance makes Vzz more positive, but uneven p orbitals, which aren't counted, often outweigh it.", "The gradient at Au1, Au2, Au3, Au4 and Au5 is less sure than the known error says. Those of linear gold(I) were 11 to 38% too small, and those of square-planar gold(III) up to 1.9 mm/s off, most of all where the measured one is near zero.", "At Mg, a coarser mesh of k-points may change the gradient by up to a quarter, or by 0.04 × 10²¹ V/m² where it is small."]}, "run_times": {"this_property": ["r²SCAN single point with electric field gradients (16 atoms, 676 k-points): 45 s on 4 vCPUs (Intel Xeon).", "r²SCAN single point with electric field gradients on a coarser k-mesh as a check (16 atoms, 324 k-points): 42 s on 4 vCPUs (Intel Xeon).", "r²SCAN single point (16 atoms, 768 k-points): 58 s on 16 vCPUs (Intel Xeon).", "Together these used 21 vCPU-minutes."]}}